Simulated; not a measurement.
{"material": "amorphous Nb₀.₆Ga₀.₄O₂.₁ on GaN", "family": "amorphous insulators on GaN and silicon carbide", "design": {"channel": "GaN", "host": "Nb", "guest": "Ga", "share": 0.4, "nitrogen": 0}, "what": "one periodic stack of amorphous Nb₀.₆Ga₀.₄O₂.₁ and GaN(0001), with two interfaces", "formula": "Ga134Nb22H18N120O85", "method": "Quenched from the melt with the learned potential PET-MAD, and partly relaxed in r²SCAN with the channel's inner planes held. The barriers use this stack's line-up, HSE06 edges for the channel, and dielectric-dependent PBE0 edges for the vibrating glass. The channel is two mirrored halves, whose backs are capped with hydrogen and face each other across a gap.", "check_against_measurements": {"summary": "Barriers for holes were compared with 18 photoemission values from three groups, mostly of simple oxides on GaN. A change of insulator within one group's values was 0.63 eV off, against 1.03 eV for predicting no change, but among the metal oxides alone it was hardly better than predicting no change. Barriers for electrons failed the same check (1.6 eV off, no better than no change), and oxynitrides, the interface's own dipole and the other properties are unchecked.", "properties": {"barrier for holes": {"bar": "missed, with an error in a change of 0.63 eV, where 0.5 was allowed and predicting no change gives 1.03", "least_change_taken_as_resolved": "0.65 eV"}}, "failed": {"barrier for electrons": "an error in a change of 1.63 eV, against a bar of 0.50 and 1.60 for predicting no change"}}, "known_limit": "Against 12 measured cases on GaN and SiC, ten of this method's conduction edges were within about 0.8 eV, as often high as low. MgO's was about 3 eV too low, and that of an oxide of Al and Ti 1.5 eV too high. So a change in the barrier for electrons between insulators was no better than predicting none.", "caveats": ["By our own rule, a cell is partly crystallised if its cations' strongest Bragg peak is over half a perfect crystal's. Glassy ones have 0.15 to 0.4 of it, and some lie between.", "The hybrid's gaps of these glasses can miss those of real films by about 2 eV either way. Silica's is 9.9 eV against a measured 8.9 (Afanas'ev and Stesmans, 2000), and MgO's barriers on GaN are 2.3 eV for holes and 0.1 for electrons, against a measured 1.2 and 2.8 (Supardan and colleagues, 2019)."], "quench_ps": 14.1, "partly_crystallised": false, "strongest_bragg_peak_of_the_cations": 0.2, "barriers_ev": {"electrons": 0.167, "holes": 2.232}, "r2scan_gap_at_one_k_point_ev": 1.443, "largest_force_left_ev_angstrom": 0.095, "structure_from_learned_potential": {"lattice_angstrom": [[9.567, 5.524, 0.0], [-9.567, 5.524, 0.0], [0.0, 0.0, 50.864]], "sites_fractional": [["Ga", 0.9985, 0.5001, 0.55], ["Ga", 0.1655, 0.832, 0.5521], ["Ga", 0.9963, 0.0028, 0.5541], ["Ga", 0.1663, 0.3374, 0.5513], ["Ga", 0.3334, 0.6681, 0.5503], ["Ga", 0.3312, 0.1585, 0.5554], ["Ga", 0.4976, 0.5006, 0.5522], ["Ga", 0.6636, 0.8316, 0.5516], ["Ga", 0.5078, 0.0024, 0.5492], ["Ga", 0.6637, 0.33, 0.5503], ["Ga", 0.8303, 0.6666, 0.5511], ["Ga", 0.8319, 0.1668, 0.5486], ["N", 0.165, 0.6667, 0.5388], ["N", 0.3345, 0.9962, 0.5396], ["N", 0.1664, 0.1667, 0.5413], ["N", 0.3336, 0.5007, 0.5384], ["N", 0.4998, 0.8315, 0.5377], ["N", 0.4942, 0.3303, 0.5406], ["N", 0.6651, 0.665, 0.5389], ["N", 0.8311, 0.9979, 0.539], ["N", 0.6696, 0.1705, 0.5364], ["N", 0.8306, 0.5, 0.539], ["N", 0.9994, 0.8365, 0.5403], ["N", 0.0006, 0.3359, 0.5375], ["Ga", 0.1669, 0.6671, 0.5004], ["Ga", 0.3333, 0.9998, 0.501], ["Ga", 0.1669, 0.1664, 0.5019], ["Ga", 0.3336, 0.5, 0.5004], ["Ga", 0.5004, 0.833, 0.5], ["Ga", 0.4982, 0.3325, 0.5015], ["Ga", 0.6661, 0.6662, 0.5007], ["Ga", 0.8333, 0.999, 0.5007], ["Ga", 0.6672, 0.1673, 0.4992], ["Ga", 0.8327, 0.4998, 0.5004], ["Ga", 0.0001, 0.8344, 0.5013], ["Ga", 0.0008, 0.3341, 0.4998], ["N", 0.0, 0.5, 0.488], ["N", 0.1667, 0.8333, 0.488], ["N", 0.0, 0.0, 0.488], ["N", 0.1667, 0.3333, 0.488], ["N", 0.3333, 0.6667, 0.488], ["N", 0.3333, 0.1667, 0.488], ["N", 0.5, 0.5, 0.488], ["N", 0.6667, 0.8333, 0.488], ["N", 0.5, 0.0, 0.488], ["N", 0.6667, 0.3333, 0.488], ["N", 0.8333, 0.6667, 0.488], ["N", 0.8333, 0.1667, 0.488], ["Ga", 0.0, 0.5, 0.4495], ["Ga", 0.1667, 0.8333, 0.4495], ["Ga", 0.0, 0.0, 0.4495], ["Ga", 0.1667, 0.3333, 0.4495], ["Ga", 0.3333, 0.6667, 0.4495], ["Ga", 0.3333, 0.1667, 0.4495], ["Ga", 0.5, 0.5, 0.4495], ["Ga", 0.6667, 0.8333, 0.4495], ["Ga", 0.5, 0.0, 0.4495], ["Ga", 0.6667, 0.3333, 0.4495], ["Ga", 0.8333, 0.6667, 0.4495], ["Ga", 0.8333, 0.1667, 0.4495], ["N", 0.1667, 0.6667, 0.4369], ["N", 0.3333, 1.0, 0.4369], ["N", 0.1667, 0.1667, 0.4369], ["N", 0.3333, 0.5, 0.4369], ["N", 0.5, 0.8333, 0.4369], ["N", 0.5, 0.3333, 0.4369], ["N", 0.6667, 0.6667, 0.4369], ["N", 0.8333, 1.0, 0.4369], ["N", 0.6667, 0.1667, 0.4369], ["N", 0.8333, 0.5, 0.4369], ["N", 0.0, 0.8333, 0.4369], ["N", 1.0, 0.3333, 0.4369], ["Ga", 0.1667, 0.6667, 0.3984], ["Ga", 0.3333, 1.0, 0.3984], ["Ga", 0.1667, 0.1667, 0.3984], ["Ga", 0.3333, 0.5, 0.3984], ["Ga", 0.5, 0.8333, 0.3984], ["Ga", 0.5, 0.3333, 0.3984], ["Ga", 0.6667, 0.6667, 0.3984], ["Ga", 0.8333, 1.0, 0.3984], ["Ga", 0.6667, 0.1667, 0.3984], ["Ga", 0.8333, 0.5, 0.3984], ["Ga", 0.0, 0.8333, 0.3984], ["Ga", 1.0, 0.3333, 0.3984], ["N", 0.0, 0.5, 0.3859], ["N", 0.1667, 0.8333, 0.3859], ["N", 0.0, 0.0, 0.3859], ["N", 0.1667, 0.3333, 0.3859], ["N", 0.3333, 0.6667, 0.3859], ["N", 0.3333, 0.1667, 0.3859], ["N", 0.5, 0.5, 0.3859], ["N", 0.6667, 0.8333, 0.3859], ["N", 0.5, 0.0, 0.3859], ["N", 0.6667, 0.3333, 0.3859], ["N", 0.8333, 0.6667, 0.3859], ["N", 0.8333, 0.1667, 0.3859], ["Ga", 0.0, 0.5, 0.3474], ["Ga", 0.1667, 0.8333, 0.3474], ["Ga", 0.0, 0.0, 0.3474], ["Ga", 0.1667, 0.3333, 0.3474], ["Ga", 0.3333, 0.6667, 0.3474], ["Ga", 0.3333, 0.1667, 0.3474], ["Ga", 0.5, 0.5, 0.3474], ["Ga", 0.6667, 0.8333, 0.3474], ["Ga", 0.5, 0.0, 0.3474], ["Ga", 0.6667, 0.3333, 0.3474], ["Ga", 0.8333, 0.6667, 0.3474], ["Ga", 0.8333, 0.1667, 0.3474], ["N", 0.1667, 0.6667, 0.3348], ["N", 0.3333, 1.0, 0.3348], ["N", 0.1667, 0.1667, 0.3348], ["N", 0.3333, 0.5, 0.3348], ["N", 0.5, 0.8333, 0.3348], ["N", 0.5, 0.3333, 0.3348], ["N", 0.6667, 0.6667, 0.3348], ["N", 0.8333, 1.0, 0.3348], ["N", 0.6667, 0.1667, 0.3348], ["N", 0.8333, 0.5, 0.3348], ["N", 0.0, 0.8333, 0.3348], ["N", 1.0, 0.3333, 0.3348], ["H", 0.3333, 1.0, 0.3147], ["H", 0.1667, 0.1667, 0.3147], ["H", 0.3333, 0.5, 0.3147], ["H", 0.5, 0.8333, 0.3147], ["H", 0.6667, 0.6667, 0.3147], ["H", 0.6667, 0.1667, 0.3147], ["H", 0.8333, 0.5, 0.3147], ["H", 0.0, 0.8333, 0.3147], ["H", 1.0, 0.3333, 0.3147], ["Ga", 0.0004, 0.5036, 0.0007], ["Ga", 0.1663, 0.8331, 0.9996], ["Ga", 0.006, 0.0048, 0.9983], ["Ga", 0.1692, 0.3347, 0.0013], ["Ga", 0.3323, 0.6677, 0.9993], ["Ga", 0.337, 0.1677, 0.0014], ["Ga", 0.5009, 0.4985, 0.0], ["Ga", 0.6679, 0.8303, 0.0006], ["Ga", 0.5008, 0.0024, 0.0008], ["Ga", 0.6697, 0.3368, 0.0007], ["Ga", 0.8327, 0.6669, 0.9987], ["Ga", 0.8324, 0.1658, 0.999], ["N", 0.1679, 0.6677, 0.0128], ["N", 0.334, 0.9996, 0.0133], ["N", 0.1706, 0.1693, 0.0132], ["N", 0.3358, 0.5034, 0.0124], ["N", 0.5007, 0.8332, 0.0122], ["N", 0.5022, 0.3346, 0.0136], ["N", 0.6669, 0.6654, 0.0129], ["N", 0.836, 0.0003, 0.0118], ["N", 0.6691, 0.1691, 0.0128], ["N", 0.8344, 0.5032, 0.0133], ["N", 0.9984, 0.8342, 0.0119], ["N", 0.9992, 0.3335, 0.0118], ["Ga", 0.1672, 0.6672, 0.0509], ["Ga", 0.3333, 0.9997, 0.0512], ["Ga", 0.167, 0.1664, 0.0512], ["Ga", 0.3343, 0.5011, 0.0508], ["Ga", 0.4999, 0.833, 0.0507], ["Ga", 0.5005, 0.3337, 0.0513], ["Ga", 0.6671, 0.6663, 0.0509], ["Ga", 0.8343, 0.0001, 0.0504], ["Ga", 0.6673, 0.1672, 0.0509], ["Ga", 0.8333, 0.5009, 0.0511], ["Ga", 0.9995, 0.8334, 0.0502], ["Ga", 0.9993, 0.3332, 0.0507], ["N", 0.0, 0.5, 0.0636], ["N", 0.1667, 0.8333, 0.0636], ["N", 0.0, 0.0, 0.0636], ["N", 0.1667, 0.3333, 0.0636], ["N", 0.3333, 0.6667, 0.0636], ["N", 0.3333, 0.1667, 0.0636], ["N", 0.5, 0.5, 0.0636], ["N", 0.6667, 0.8333, 0.0636], ["N", 0.5, 0.0, 0.0636], ["N", 0.6667, 0.3333, 0.0636], ["N", 0.8333, 0.6667, 0.0636], ["N", 0.8333, 0.1667, 0.0636], ["Ga", 0.0, 0.5, 0.1021], ["Ga", 0.1667, 0.8333, 0.1021], ["Ga", 0.0, 0.0, 0.1021], ["Ga", 0.1667, 0.3333, 0.1021], ["Ga", 0.3333, 0.6667, 0.1021], ["Ga", 0.3333, 0.1667, 0.1021], ["Ga", 0.5, 0.5, 0.1021], ["Ga", 0.6667, 0.8333, 0.1021], ["Ga", 0.5, 0.0, 0.1021], ["Ga", 0.6667, 0.3333, 0.1021], ["Ga", 0.8333, 0.6667, 0.1021], ["Ga", 0.8333, 0.1667, 0.1021], ["N", 0.1667, 0.6667, 0.1147], ["N", 0.3333, 1.0, 0.1147], ["N", 0.1667, 0.1667, 0.1147], ["N", 0.3333, 0.5, 0.1147], ["N", 0.5, 0.8333, 0.1147], ["N", 0.5, 0.3333, 0.1147], ["N", 0.6667, 0.6667, 0.1147], ["N", 0.8333, 1.0, 0.1147], ["N", 0.6667, 0.1667, 0.1147], ["N", 0.8333, 0.5, 0.1147], ["N", 0.0, 0.8333, 0.1147], ["N", 1.0, 0.3333, 0.1147], ["Ga", 0.1667, 0.6667, 0.1532], ["Ga", 0.3333, 1.0, 0.1532], ["Ga", 0.1667, 0.1667, 0.1532], ["Ga", 0.3333, 0.5, 0.1532], ["Ga", 0.5, 0.8333, 0.1532], ["Ga", 0.5, 0.3333, 0.1532], ["Ga", 0.6667, 0.6667, 0.1532], ["Ga", 0.8333, 1.0, 0.1532], ["Ga", 0.6667, 0.1667, 0.1532], ["Ga", 0.8333, 0.5, 0.1532], ["Ga", 0.0, 0.8333, 0.1532], ["Ga", 1.0, 0.3333, 0.1532], ["N", 0.0, 0.5, 0.1658], ["N", 0.1667, 0.8333, 0.1658], ["N", 0.0, 0.0, 0.1658], ["N", 0.1667, 0.3333, 0.1658], ["N", 0.3333, 0.6667, 0.1658], ["N", 0.3333, 0.1667, 0.1658], ["N", 0.5, 0.5, 0.1658], ["N", 0.6667, 0.8333, 0.1658], ["N", 0.5, 0.0, 0.1658], ["N", 0.6667, 0.3333, 0.1658], ["N", 0.8333, 0.6667, 0.1658], ["N", 0.8333, 0.1667, 0.1658], ["Ga", 0.0, 0.5, 0.2042], ["Ga", 0.1667, 0.8333, 0.2042], ["Ga", 0.0, 0.0, 0.2042], ["Ga", 0.1667, 0.3333, 0.2042], ["Ga", 0.3333, 0.6667, 0.2042], ["Ga", 0.3333, 0.1667, 0.2042], ["Ga", 0.5, 0.5, 0.2042], ["Ga", 0.6667, 0.8333, 0.2042], ["Ga", 0.5, 0.0, 0.2042], ["Ga", 0.6667, 0.3333, 0.2042], ["Ga", 0.8333, 0.6667, 0.2042], ["Ga", 0.8333, 0.1667, 0.2042], ["N", 0.1667, 0.6667, 0.2168], ["N", 0.3333, 1.0, 0.2168], ["N", 0.1667, 0.1667, 0.2168], ["N", 0.3333, 0.5, 0.2168], ["N", 0.5, 0.8333, 0.2168], ["N", 0.5, 0.3333, 0.2168], ["N", 0.6667, 0.6667, 0.2168], ["N", 0.8333, 1.0, 0.2168], ["N", 0.6667, 0.1667, 0.2168], ["N", 0.8333, 0.5, 0.2168], ["N", 0.0, 0.8333, 0.2168], ["N", 1.0, 0.3333, 0.2168], ["H", 0.3333, 1.0, 0.2369], ["H", 0.1667, 0.1667, 0.2369], ["H", 0.3333, 0.5, 0.2369], ["H", 0.5, 0.8333, 0.2369], ["H", 0.6667, 0.6667, 0.2369], ["H", 0.6667, 0.1667, 0.2369], ["H", 0.8333, 0.5, 0.2369], ["H", 0.0, 0.8333, 0.2369], ["H", 1.0, 0.3333, 0.2369], ["O", 0.7123, 0.0228, 0.6237], ["O", 0.3548, 0.6866, 0.5865], ["O", 0.1774, 0.3445, 0.9653], ["O", 0.9894, 0.5104, 0.5874], ["O", 0.8096, 0.1324, 0.9632], ["O", 0.3825, 0.3169, 0.7323], ["Ga", 0.2847, 0.9616, 0.6096], ["O", 0.3485, 0.2974, 0.9215], ["O", 0.6763, 0.3564, 0.9645], ["O", 0.6568, 0.8096, 0.9637], ["Ga", 0.1267, 0.7588, 0.725], ["O", 0.6609, 0.4897, 0.9239], ["Nb", 0.458, 0.8756, 0.7504], ["O", 0.0404, 0.564, 0.73], ["O", 0.5261, 0.5258, 0.7715], ["Nb", 0.0806, 0.9332, 0.6676], ["Ga", 0.9804, 0.6615, 0.603], ["O", 0.9629, 0.6192, 0.6378], ["Ga", 0.1366, 0.964, 0.9466], ["Nb", 0.6115, 0.694, 0.7534], ["Nb", 0.8601, 0.5147, 0.9395], ["O", 0.6382, 0.5311, 0.6344], ["O", 0.1155, 0.7543, 0.7674], ["O", 0.0987, 0.1866, 0.727], ["O", 0.902, 0.8011, 0.6788], ["O", 0.6445, 0.2795, 0.5851], ["O", 0.169, 0.3904, 0.5862], ["O", 0.8835, 0.207, 0.5838], ["O", 0.8866, 0.1211, 0.7743], ["Nb", 0.971, 0.5776, 0.6728], ["O", 0.12, 0.8408, 0.8676], ["O", 0.176, 0.8468, 0.9645], ["O", 0.5891, 0.0172, 0.5815], ["O", 0.0129, 0.8301, 0.8117], ["O", 0.0731, 0.9952, 0.7685], ["O", 0.1093, 0.5086, 0.7853], ["Nb", 0.1958, 0.3138, 0.9309], ["Ga", 0.7528, 0.1681, 0.7767], ["Ga", 0.1254, 0.8068, 0.9036], ["O", 0.9982, 0.2304, 0.6338], ["O", 0.757, 0.7809, 0.9143], ["O", 0.441, 0.3271, 0.6793], ["Ga", 0.5342, 0.8602, 0.6066], ["O", 0.5222, 0.005, 0.9649], ["Nb", 0.8939, 0.9685, 0.9039], ["O", 0.3112, 0.6634, 0.9629], ["O", 0.4784, 0.6914, 0.6282], ["O", 0.2121, 0.3524, 0.6839], ["Nb", 0.4698, 0.0822, 0.7972], ["Nb", 0.2854, 0.6594, 0.7975], ["O", 0.7828, 0.7902, 0.7695], ["Ga", 0.3983, 0.3436, 0.7681], ["O", 0.8349, 0.3364, 0.7613], ["Nb", 0.8796, 0.0042, 0.6217], ["O", 0.7981, 0.8202, 0.6292], ["O", 0.389, 0.8803, 0.7881], ["Ga", 0.8643, 0.2102, 0.93], ["O", 0.4866, 0.6308, 0.9222], ["Ga", 0.1054, 0.365, 0.659], ["O", 0.5106, 0.4894, 0.964], ["O", 0.2191, 0.2931, 0.7783], ["Nb", 0.4906, 0.3633, 0.6435], ["Nb", 0.9683, 0.7915, 0.7743], ["O", 0.3632, 0.5958, 0.8175], ["Ga", 0.4245, 0.9965, 0.9345], ["Nb", 0.3421, 0.539, 0.6102], ["Nb", 0.1629, 0.8593, 0.8335], ["O", 0.3217, 0.1131, 0.5898], ["Nb", 0.0616, 0.1535, 0.7621], ["O", 0.8567, 0.3621, 0.9215], ["O", 0.1446, 0.8097, 0.5891], ["O", 0.3428, 0.3763, 0.6296], ["O", 0.6578, 0.6463, 0.7221], ["O", 0.7551, 0.0299, 0.9168], ["O", 0.1976, 0.7193, 0.8252], ["O", 0.0171, 0.0368, 0.6507], ["O", 0.6586, 0.8117, 0.5878], ["O", 0.2284, 0.7142, 0.9056], ["O", 0.1752, 0.917, 0.6395], ["Ga", 0.6754, 0.6675, 0.6071], ["O", 0.2057, 0.0617, 0.6933], ["O", 0.8987, 0.9768, 0.8702], ["O", 0.5347, 0.1813, 0.9226], ["O", 0.98, 0.5218, 0.9653], ["O", 0.9646, 0.6539, 0.9164], ["O", 0.0353, 0.927, 0.9138], ["O", 0.9704, 0.0124, 0.5904], ["O", 0.8564, 0.5886, 0.7761], ["O", 0.5997, 0.855, 0.7357], ["O", 0.8237, 0.6578, 0.5882], ["O", 0.0161, 0.1856, 0.9168], ["O", 0.3201, 0.8566, 0.7278], ["O", 0.8085, 0.6535, 0.9623], ["Nb", 0.2769, 0.2528, 0.7025], ["Nb", 0.5111, 0.3064, 0.9418], ["O", 0.0031, 0.4312, 0.6754], ["O", 0.8136, 0.5311, 0.6924], ["O", 0.1711, 0.4934, 0.6305], ["O", 0.374, 0.1774, 0.9656], ["O", 0.9684, 0.7791, 0.732], ["Nb", 0.9732, 0.5189, 0.7637], ["Ga", 0.8248, 0.6897, 0.7074], ["Ga", 0.6465, 0.9554, 0.9475], ["O", 0.3378, 0.0264, 0.8257], ["O", 0.812, 0.3064, 0.6246], ["O", 0.0478, 0.0405, 0.9633], ["O", 0.409, 0.6907, 0.7653], ["O", 0.4401, 0.2145, 0.782], ["O", 0.4957, 0.5273, 0.5886], ["Nb", 0.6454, 0.6444, 0.939], ["O", 0.5744, 0.0688, 0.7606], ["O", 0.5254, 0.2193, 0.6335], ["O", 0.2178, 0.4709, 0.9154], ["O", 0.6523, 0.1585, 0.8076], ["Nb", 0.6333, 0.1612, 0.6115], ["Nb", 0.985, 0.3487, 0.6069], ["Nb", 0.3355, 0.672, 0.9271], ["O", 0.4455, 0.9609, 0.6205], ["O", 0.2658, 0.9714, 0.92], ["O", 0.4824, 0.87, 0.9242], ["O", 0.1122, 0.7504, 0.6875]]}, "structure_after_r2scan": {"lattice_angstrom": [[9.567, 5.524, 0.0], [-9.567, 5.524, 0.0], [0.0, 0.0, 50.864]], "sites_fractional": [["Ga", 0.9988, 0.4999, 0.5501], ["Ga", 0.1652, 0.8316, 0.552], ["Ga", 0.9962, 0.0016, 0.554], ["Ga", 0.1669, 0.3379, 0.5512], ["Ga", 0.3339, 0.6682, 0.5504], ["Ga", 0.3309, 0.1583, 0.5553], ["Ga", 0.4981, 0.5003, 0.5522], ["Ga", 0.6641, 0.8314, 0.5517], ["Ga", 0.5077, 0.0017, 0.549], ["Ga", 0.6637, 0.3288, 0.5505], ["Ga", 0.8304, 0.6662, 0.5513], ["Ga", 0.8326, 0.1663, 0.5489], ["N", 0.1653, 0.6664, 0.5389], ["N", 0.3343, 0.9961, 0.5396], ["N", 0.1662, 0.1667, 0.5413], ["N", 0.3345, 0.5013, 0.5384], ["N", 0.5005, 0.8313, 0.5376], ["N", 0.4947, 0.3299, 0.5407], ["N", 0.6655, 0.6649, 0.539], ["N", 0.8314, 0.9979, 0.5391], ["N", 0.6703, 0.1699, 0.5365], ["N", 0.8306, 0.4993, 0.5392], ["N", 0.9992, 0.8357, 0.5402], ["N", 0.0006, 0.3357, 0.5378], ["Ga", 0.1669, 0.6671, 0.5004], ["Ga", 0.3333, 0.9998, 0.5009], ["Ga", 0.1668, 0.1664, 0.5018], ["Ga", 0.3338, 0.5002, 0.5004], ["Ga", 0.5005, 0.8329, 0.5], ["Ga", 0.4983, 0.3325, 0.5014], ["Ga", 0.6662, 0.6663, 0.5007], ["Ga", 0.8332, 0.9991, 0.5007], ["Ga", 0.6674, 0.1673, 0.4992], ["Ga", 0.8327, 0.4998, 0.5005], ["Ga", 0.9999, 0.8343, 0.5012], ["Ga", 0.0006, 0.334, 0.4999], ["N", 0.0, 0.5, 0.488], ["N", 0.1667, 0.8333, 0.488], ["N", 0.0, 0.0, 0.488], ["N", 0.1667, 0.3333, 0.488], ["N", 0.3333, 0.6667, 0.488], ["N", 0.3333, 0.1667, 0.488], ["N", 0.5, 0.5, 0.488], ["N", 0.6667, 0.8333, 0.488], ["N", 0.5, 0.0, 0.488], ["N", 0.6667, 0.3333, 0.488], ["N", 0.8333, 0.6667, 0.488], ["N", 0.8333, 0.1667, 0.488], ["Ga", 0.0, 0.5, 0.4495], ["Ga", 0.1667, 0.8333, 0.4495], ["Ga", 0.0, 0.0, 0.4495], ["Ga", 0.1667, 0.3333, 0.4495], ["Ga", 0.3333, 0.6667, 0.4495], ["Ga", 0.3333, 0.1667, 0.4495], ["Ga", 0.5, 0.5, 0.4495], ["Ga", 0.6667, 0.8333, 0.4495], ["Ga", 0.5, 0.0, 0.4495], ["Ga", 0.6667, 0.3333, 0.4495], ["Ga", 0.8333, 0.6667, 0.4495], ["Ga", 0.8333, 0.1667, 0.4495], ["N", 0.1667, 0.6667, 0.4369], ["N", 0.3333, 1.0, 0.4369], ["N", 0.1667, 0.1667, 0.4369], ["N", 0.3333, 0.5, 0.4369], ["N", 0.5, 0.8333, 0.4369], ["N", 0.5, 0.3333, 0.4369], ["N", 0.6667, 0.6667, 0.4369], ["N", 0.8333, 1.0, 0.4369], ["N", 0.6667, 0.1667, 0.4369], ["N", 0.8333, 0.5, 0.4369], ["N", 0.0, 0.8333, 0.4369], ["N", 1.0, 0.3333, 0.4369], ["Ga", 0.1667, 0.6667, 0.3984], ["Ga", 0.3333, 1.0, 0.3984], ["Ga", 0.1667, 0.1667, 0.3984], ["Ga", 0.3333, 0.5, 0.3984], ["Ga", 0.5, 0.8333, 0.3984], ["Ga", 0.5, 0.3333, 0.3984], ["Ga", 0.6667, 0.6667, 0.3984], ["Ga", 0.8333, 1.0, 0.3984], ["Ga", 0.6667, 0.1667, 0.3984], ["Ga", 0.8333, 0.5, 0.3984], ["Ga", 0.0, 0.8333, 0.3984], ["Ga", 1.0, 0.3333, 0.3984], ["N", 0.0, 0.5, 0.3859], ["N", 0.1667, 0.8333, 0.3859], ["N", 0.0, 0.0, 0.3859], ["N", 0.1667, 0.3333, 0.3859], ["N", 0.3333, 0.6667, 0.3859], ["N", 0.3333, 0.1667, 0.3859], ["N", 0.5, 0.5, 0.3859], ["N", 0.6667, 0.8333, 0.3859], ["N", 0.5, 0.0, 0.3859], ["N", 0.6667, 0.3333, 0.3859], ["N", 0.8333, 0.6667, 0.3859], ["N", 0.8333, 0.1667, 0.3859], ["Ga", 0.0, 0.5, 0.3474], ["Ga", 0.1667, 0.8333, 0.3474], ["Ga", 0.0, 0.0, 0.3474], ["Ga", 0.1667, 0.3333, 0.3474], ["Ga", 0.3333, 0.6667, 0.3474], ["Ga", 0.3333, 0.1667, 0.3474], ["Ga", 0.5, 0.5, 0.3474], ["Ga", 0.6667, 0.8333, 0.3474], ["Ga", 0.5, 0.0, 0.3474], ["Ga", 0.6667, 0.3333, 0.3474], ["Ga", 0.8333, 0.6667, 0.3474], ["Ga", 0.8333, 0.1667, 0.3474], ["N", 0.1667, 0.6667, 0.3348], ["N", 0.3333, 1.0, 0.3348], ["N", 0.1667, 0.1667, 0.3348], ["N", 0.3333, 0.5, 0.3348], ["N", 0.5, 0.8333, 0.3348], ["N", 0.5, 0.3333, 0.3348], ["N", 0.6667, 0.6667, 0.3348], ["N", 0.8333, 1.0, 0.3348], ["N", 0.6667, 0.1667, 0.3348], ["N", 0.8333, 0.5, 0.3348], ["N", 0.0, 0.8333, 0.3348], ["N", 1.0, 0.3333, 0.3348], ["H", 0.3333, 1.0, 0.3147], ["H", 0.1667, 0.1667, 0.3147], ["H", 0.3333, 0.5, 0.3147], ["H", 0.5, 0.8333, 0.3147], ["H", 0.6667, 0.6667, 0.3147], ["H", 0.6667, 0.1667, 0.3147], ["H", 0.8333, 0.5, 0.3147], ["H", 0.0, 0.8333, 0.3147], ["H", 1.0, 0.3333, 0.3147], ["Ga", 0.9993, 0.5031, 0.0007], ["Ga", 0.1657, 0.8328, 0.9998], ["Ga", 0.005, 0.004, 0.9984], ["Ga", 0.1682, 0.3342, 0.0012], ["Ga", 0.3317, 0.6674, 0.9994], ["Ga", 0.3365, 0.1673, 0.0015], ["Ga", 0.5, 0.4976, 0.0002], ["Ga", 0.6671, 0.8295, 0.0007], ["Ga", 0.5001, 0.0017, 0.0011], ["Ga", 0.6689, 0.3361, 0.0009], ["Ga", 0.832, 0.6662, 0.9989], ["Ga", 0.8316, 0.165, 0.999], ["N", 0.1672, 0.6671, 0.0128], ["N", 0.3336, 0.9993, 0.0133], ["N", 0.17, 0.169, 0.0131], ["N", 0.335, 0.5026, 0.0123], ["N", 0.5003, 0.8326, 0.0123], ["N", 0.5019, 0.3341, 0.0136], ["N", 0.6661, 0.6645, 0.0129], ["N", 0.8351, 0.9996, 0.0118], ["N", 0.6686, 0.1687, 0.0128], ["N", 0.8335, 0.5027, 0.0133], ["N", 0.9977, 0.8336, 0.0119], ["N", 0.9985, 0.3332, 0.0117], ["Ga", 0.167, 0.6671, 0.0509], ["Ga", 0.3332, 0.9997, 0.0512], ["Ga", 0.1668, 0.1665, 0.0511], ["Ga", 0.3341, 0.5009, 0.0508], ["Ga", 0.4998, 0.8329, 0.0508], ["Ga", 0.5004, 0.3336, 0.0513], ["Ga", 0.6671, 0.6662, 0.0509], ["Ga", 0.8342, 0.0001, 0.0504], ["Ga", 0.6672, 0.1673, 0.0509], ["Ga", 0.8332, 0.5009, 0.0511], ["Ga", 0.9992, 0.8332, 0.0503], ["Ga", 0.9992, 0.3331, 0.0506], ["N", 0.0, 0.5, 0.0636], ["N", 0.1667, 0.8333, 0.0636], ["N", 0.0, 0.0, 0.0636], ["N", 0.1667, 0.3333, 0.0636], ["N", 0.3333, 0.6667, 0.0636], ["N", 0.3333, 0.1667, 0.0636], ["N", 0.5, 0.5, 0.0636], ["N", 0.6667, 0.8333, 0.0636], ["N", 0.5, 0.0, 0.0636], ["N", 0.6667, 0.3333, 0.0636], ["N", 0.8333, 0.6667, 0.0636], ["N", 0.8333, 0.1667, 0.0636], ["Ga", 0.0, 0.5, 0.1021], ["Ga", 0.1667, 0.8333, 0.1021], ["Ga", 0.0, 0.0, 0.1021], ["Ga", 0.1667, 0.3333, 0.1021], ["Ga", 0.3333, 0.6667, 0.1021], ["Ga", 0.3333, 0.1667, 0.1021], ["Ga", 0.5, 0.5, 0.1021], ["Ga", 0.6667, 0.8333, 0.1021], ["Ga", 0.5, 0.0, 0.1021], ["Ga", 0.6667, 0.3333, 0.1021], ["Ga", 0.8333, 0.6667, 0.1021], ["Ga", 0.8333, 0.1667, 0.1021], ["N", 0.1667, 0.6667, 0.1147], ["N", 0.3333, 1.0, 0.1147], ["N", 0.1667, 0.1667, 0.1147], ["N", 0.3333, 0.5, 0.1147], ["N", 0.5, 0.8333, 0.1147], ["N", 0.5, 0.3333, 0.1147], ["N", 0.6667, 0.6667, 0.1147], ["N", 0.8333, 1.0, 0.1147], ["N", 0.6667, 0.1667, 0.1147], ["N", 0.8333, 0.5, 0.1147], ["N", 0.0, 0.8333, 0.1147], ["N", 1.0, 0.3333, 0.1147], ["Ga", 0.1667, 0.6667, 0.1532], ["Ga", 0.3333, 1.0, 0.1532], ["Ga", 0.1667, 0.1667, 0.1532], ["Ga", 0.3333, 0.5, 0.1532], ["Ga", 0.5, 0.8333, 0.1532], ["Ga", 0.5, 0.3333, 0.1532], ["Ga", 0.6667, 0.6667, 0.1532], ["Ga", 0.8333, 1.0, 0.1532], ["Ga", 0.6667, 0.1667, 0.1532], ["Ga", 0.8333, 0.5, 0.1532], ["Ga", 0.0, 0.8333, 0.1532], ["Ga", 1.0, 0.3333, 0.1532], ["N", 0.0, 0.5, 0.1658], ["N", 0.1667, 0.8333, 0.1658], ["N", 0.0, 0.0, 0.1658], ["N", 0.1667, 0.3333, 0.1658], ["N", 0.3333, 0.6667, 0.1658], ["N", 0.3333, 0.1667, 0.1658], ["N", 0.5, 0.5, 0.1658], ["N", 0.6667, 0.8333, 0.1658], ["N", 0.5, 0.0, 0.1658], ["N", 0.6667, 0.3333, 0.1658], ["N", 0.8333, 0.6667, 0.1658], ["N", 0.8333, 0.1667, 0.1658], ["Ga", 0.0, 0.5, 0.2042], ["Ga", 0.1667, 0.8333, 0.2042], ["Ga", 0.0, 0.0, 0.2042], ["Ga", 0.1667, 0.3333, 0.2042], ["Ga", 0.3333, 0.6667, 0.2042], ["Ga", 0.3333, 0.1667, 0.2042], ["Ga", 0.5, 0.5, 0.2042], ["Ga", 0.6667, 0.8333, 0.2042], ["Ga", 0.5, 0.0, 0.2042], ["Ga", 0.6667, 0.3333, 0.2042], ["Ga", 0.8333, 0.6667, 0.2042], ["Ga", 0.8333, 0.1667, 0.2042], ["N", 0.1667, 0.6667, 0.2168], ["N", 0.3333, 1.0, 0.2168], ["N", 0.1667, 0.1667, 0.2168], ["N", 0.3333, 0.5, 0.2168], ["N", 0.5, 0.8333, 0.2168], ["N", 0.5, 0.3333, 0.2168], ["N", 0.6667, 0.6667, 0.2168], ["N", 0.8333, 1.0, 0.2168], ["N", 0.6667, 0.1667, 0.2168], ["N", 0.8333, 0.5, 0.2168], ["N", 0.0, 0.8333, 0.2168], ["N", 1.0, 0.3333, 0.2168], ["H", 0.3333, 1.0, 0.2369], ["H", 0.1667, 0.1667, 0.2369], ["H", 0.3333, 0.5, 0.2369], ["H", 0.5, 0.8333, 0.2369], ["H", 0.6667, 0.6667, 0.2369], ["H", 0.6667, 0.1667, 0.2369], ["H", 0.8333, 0.5, 0.2369], ["H", 0.0, 0.8333, 0.2369], ["H", 1.0, 0.3333, 0.2369], ["O", 0.7097, 0.0216, 0.6238], ["O", 0.3562, 0.6877, 0.5865], ["O", 0.1732, 0.34, 0.965], ["O", 0.9897, 0.5092, 0.5876], ["O", 0.8067, 0.1304, 0.9632], ["O", 0.3867, 0.3091, 0.7318], ["Ga", 0.2824, 0.9619, 0.6094], ["O", 0.3484, 0.2987, 0.9214], ["O", 0.6732, 0.3537, 0.9646], ["O", 0.6551, 0.8071, 0.9638], ["Ga", 0.1414, 0.7545, 0.7247], ["O", 0.6581, 0.4858, 0.9241], ["Nb", 0.4769, 0.8742, 0.7502], ["O", 0.0612, 0.5602, 0.7293], ["O", 0.5349, 0.5131, 0.7716], ["Nb", 0.078, 0.9302, 0.6671], ["Ga", 0.9807, 0.6607, 0.6032], ["O", 0.9656, 0.6192, 0.6379], ["Ga", 0.1344, 0.9624, 0.9467], ["Nb", 0.622, 0.685, 0.755], ["Nb", 0.8541, 0.5082, 0.9395], ["O", 0.6367, 0.5288, 0.6343], ["O", 0.1326, 0.7501, 0.7664], ["O", 0.1048, 0.1814, 0.7269], ["O", 0.9041, 0.7976, 0.6798], ["O", 0.6456, 0.2761, 0.5853], ["O", 0.1711, 0.3924, 0.586], ["O", 0.8826, 0.2029, 0.5844], ["O", 0.8937, 0.1092, 0.7744], ["Nb", 0.9779, 0.5755, 0.6726], ["O", 0.1289, 0.8382, 0.8676], ["O", 0.174, 0.8457, 0.9646], ["O", 0.5854, 0.0124, 0.5815], ["O", 0.0363, 0.826, 0.8111], ["O", 0.0796, 0.9856, 0.7675], ["O", 0.1337, 0.5081, 0.7851], ["Nb", 0.1937, 0.3125, 0.9306], ["Ga", 0.7665, 0.1653, 0.776], ["Ga", 0.1217, 0.8029, 0.9047], ["O", 0.9969, 0.2258, 0.6335], ["O", 0.7534, 0.777, 0.9144], ["O", 0.4441, 0.3251, 0.6785], ["Ga", 0.5228, 0.8509, 0.6058], ["O", 0.5195, 0.002, 0.9652], ["Nb", 0.8908, 0.9632, 0.9038], ["O", 0.3115, 0.6615, 0.963], ["O", 0.4709, 0.6862, 0.628], ["O", 0.2137, 0.3486, 0.6839], ["Nb", 0.485, 0.0784, 0.7976], ["Nb", 0.3062, 0.6564, 0.7988], ["O", 0.7932, 0.7741, 0.7713], ["Ga", 0.4049, 0.3319, 0.7677], ["O", 0.8611, 0.3322, 0.7603], ["Nb", 0.8748, 0.0005, 0.6209], ["O", 0.793, 0.8178, 0.6298], ["O", 0.409, 0.8791, 0.788], ["Ga", 0.8628, 0.2054, 0.9299], ["O", 0.4835, 0.6266, 0.9226], ["Ga", 0.1062, 0.3578, 0.6587], ["O", 0.5084, 0.4869, 0.9641], ["O", 0.2265, 0.2816, 0.7784], ["Nb", 0.4906, 0.3597, 0.6428], ["Nb", 0.9819, 0.7826, 0.7746], ["O", 0.383, 0.5898, 0.8181], ["Ga", 0.4215, 0.9926, 0.9348], ["Nb", 0.3374, 0.531, 0.6101], ["Nb", 0.1821, 0.8564, 0.8345], ["O", 0.3198, 0.1143, 0.59], ["Nb", 0.0684, 0.1444, 0.7619], ["O", 0.8511, 0.3558, 0.9218], ["O", 0.1438, 0.8092, 0.5889], ["O", 0.3402, 0.3736, 0.63], ["O", 0.6664, 0.6382, 0.7234], ["O", 0.7529, 0.0253, 0.9169], ["O", 0.2229, 0.7193, 0.8263], ["O", 0.0122, 0.0311, 0.6501], ["O", 0.6591, 0.8121, 0.5881], ["O", 0.2254, 0.7119, 0.906], ["O", 0.1743, 0.9133, 0.6394], ["Ga", 0.675, 0.6661, 0.6071], ["O", 0.2066, 0.0587, 0.6925], ["O", 0.8936, 0.968, 0.8702], ["O", 0.5325, 0.1774, 0.9229], ["O", 0.9751, 0.5192, 0.9654], ["O", 0.959, 0.6485, 0.9164], ["O", 0.0322, 0.9213, 0.9139], ["O", 0.9679, 0.0059, 0.5903], ["O", 0.8779, 0.5796, 0.7769], ["O", 0.6194, 0.8519, 0.7368], ["O", 0.8239, 0.657, 0.5884], ["O", 0.0142, 0.1819, 0.9164], ["O", 0.3359, 0.847, 0.7275], ["O", 0.8054, 0.6516, 0.9625], ["Nb", 0.2801, 0.2489, 0.7021], ["Nb", 0.5079, 0.3033, 0.9417], ["O", 0.0067, 0.427, 0.6751], ["O", 0.8217, 0.5273, 0.6926], ["O", 0.167, 0.4882, 0.6305], ["O", 0.371, 0.1759, 0.9657], ["O", 0.978, 0.7682, 0.7326], ["Nb", 0.9971, 0.5155, 0.7632], ["Ga", 0.8328, 0.6838, 0.7083], ["Ga", 0.644, 0.9529, 0.9476], ["O", 0.3573, 0.022, 0.8264], ["O", 0.8115, 0.3047, 0.6249], ["O", 0.0423, 0.0353, 0.9632], ["O", 0.4338, 0.6921, 0.7668], ["O", 0.4466, 0.2018, 0.7811], ["O", 0.4965, 0.5251, 0.5887], ["Nb", 0.6438, 0.6424, 0.9396], ["O", 0.5895, 0.0678, 0.7596], ["O", 0.5252, 0.2152, 0.6334], ["O", 0.2128, 0.4692, 0.9156], ["O", 0.6694, 0.1593, 0.8069], ["Nb", 0.6308, 0.1545, 0.6113], ["Nb", 0.9802, 0.3469, 0.6075], ["Nb", 0.3348, 0.6699, 0.9272], ["O", 0.4417, 0.9576, 0.6202], ["O", 0.2642, 0.9702, 0.9202], ["O", 0.4811, 0.8681, 0.9242], ["O", 0.1179, 0.7476, 0.6874]]}, "definitions": "The barrier for holes is the channel's valence edge less the insulator's, and that for electrons is the insulator's conduction edge less the channel's. By our own rule, the glass's valence edge passes over one filled level for every 20 anions, which in oxides usually puts it 0.2 to 0.7 eV under the highest, and with nitrogen can put it further. Its conduction edge passes over up to as many empty levels that are spread over fewer than ten atoms.", "run_times": ["r²SCAN and HSE06 on the channel's crystal (4 atoms): 11 s on 16 vCPUs (Intel Xeon).", "melt, quench and vibrations of the glass with PET-MAD, 6 runs (105 atoms): 1,709 to 2,204 s each on 4 vCPUs (AMD EPYC, Intel Xeon).", "r²SCAN relaxation of the glass in the DFT code, 6 runs (105 atoms): 209 to 713 s each on 16 vCPUs (AMD EPYC).", "levels of the glass in the DFT code, once with HSE06 and twice with dielectric-dependent PBE0, 6 runs (105 atoms): 362 to 730 s each on 16 vCPUs (AMD EPYC, Intel Xeon).", "melt and quench of the insulator on the channel with PET-MAD, 10 runs (289 atoms): 791 to 2,173 s each on 16 vCPUs (AMD EPYC, Intel Xeon).", "r²SCAN relaxation of the stack in the DFT code, 10 runs (379 atoms): 375 to 1,860 s each on 16 vCPUs (AMD EPYC, Intel Xeon)."]}